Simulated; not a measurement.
{"formula": "MgInCrO4", "space_group": "P4_122", "property": "band gap and magnetic moments under pressure", "method": {"name": "r²SCAN+U (U = 1 eV on Cr), from cells of slightly less and more volume with the shape and atoms relaxed, at 0 K", "program": "dft", "known_error": "In our tests of r²SCAN on nine mostly stiff crystals without moments, the gap's dE/d ln V was on average 1.0 eV from the measured one and its dE/dP 7 meV per GPa, though a soft crystal's error per GPa can be many times that, and those tests say nothing of a magnet's slopes."}, "notes": ["The remaining notes are on the crystal's structure and ground state.", "In our tests on oxides, the gap in r²SCAN with a U missed measured ones by 0.5 eV on average, and was about as often too wide as too narrow.", "r²SCAN+U can choose the wrong magnetic order, or give one to a crystal that really has none."], "values": {"gap_slope_with_pressure_meV_per_GPa": 10.7, "gap_slope_with_log_volume_eV": -1.89, "least_direct_gap_slope_with_log_volume_eV": -1.89, "log_moment_slope_with_log_volume": 0.14, "hydrostatic_bulk_modulus_GPa": 177}, "structure": {"cell": {"a": 6.083, "c": 8.568}, "sites": [["Mg", "4a", 0, 0.2488, 0], ["In", "4c", 0.2505, 0.2505, 0.375], ["Cr", "4b", 0.5, 0.2495, 0], ["O", "8d", 0.0292, 0.259, 0.7579], ["O", "8d", 0.2583, 0.4753, 0.983]], "relaxed_in": "r²SCAN+U (U = 1 eV on Cr)", "starting_structure": "a calculated one from the Open Quantum Materials Database"}, "ground_state": {"method": "r²SCAN+U", "program": "dft", "energy_above_hull_meV_per_atom": 24, "band_gap_eV": 2.13, "magnetic_order": "antiferromagnetic"}, "notes_on_the_results": {"notes": ["With 2% less and more volume (steps of 0.02 in ln V), and the shape and atoms relaxed, in the same magnetic order, the pressure changes by +3.69 and −3.39 GPa, which is a bulk modulus of 177 GPa. Each 1% of volume changes a by 0.33% and c by 0.33%.", "The r²SCAN+U gap changes by +37 meV when squeezed and by −38 meV when stretched, so dE/d ln V is −1.89 eV and dE/dP is 10.7 meV per GPa.", "The least direct gap changes by +37 meV when squeezed and by −38 meV when stretched, so its dE/d ln V is −1.89 eV and its dE/dP is 10.7 meV per GPa.", "The integral of the spin density's size, which is 0.45 μB per atom, changes by −0.28% when squeezed and by +0.30% when stretched, so d ln m/d ln V is 0.14."]}, "run_times": {"this_property": ["r²SCAN+U relaxation in a fixed cell, 5 runs (56 atoms, 54 k-points, spin-polarised): from 50 s (2 steps) to 81 s (4 steps) on 16 vCPUs, summing to 5.3 min.", "r²SCAN+U single point with band energies, 3 runs (56 atoms, 54 k-points, bands at 26 k-points, spin-polarised): 59 to 74 s each on 16 vCPUs (AMD EPYC), summing to 3.5 min.", "Together these used 2.3 vCPU-hours."]}}